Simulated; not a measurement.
{"formula": "CeYbSe3", "space_group": "Cmcm", "property": "a calculation that gave no result", "of": {"calculation": "the phonons' Boltzmann equation", "settings": {"functional": "r2SCAN", "temperature": 300, "grain": 100}}, "method": {"name": "the phonons' Boltzmann equation, for the crystal as relaxed in r²SCAN+rVV10", "program": "dft"}, "notes": ["The remaining notes are on the crystal's structure and ground state.", "r²SCAN leaves the 4f electron of trivalent Ce at the Fermi level, which can make an insulator a metal. A partly filled 4f shell has several states in r²SCAN, and a calculation can end in one that is up to 0.1 eV per atom above the lowest. r²SCAN binds trivalent Yb too weakly, by about 0.6 eV for each Yb atom beyond its usual error, and divalent YbCl₂ by 0.4, in our tests against measurement. It also puts Yb's filled 4f levels too high, which narrows the gap of a compound of divalent Yb or closes it.", "r²SCAN+rVV10 can give a metal moments that are too large, or that the real one lacks, and can choose the wrong order."], "caution": "The crystal's structure or ground state is in some doubt; see the notes after the results.", "structure": {"cell": {"a": 4.026, "b": 13.192, "c": 9.843}, "sites": [["Ce", "4c", 0, 0.2508, 0.25], ["Yb", "4a", 0, 0, 0], ["Se", "4c", 0, 0.9083, 0.25], ["Se", "8f", 0, 0.3548, 0.5666]], "relaxed_in": "r²SCAN+rVV10", "starting_structure": "a measured one from the Crystallography Open Database"}, "ground_state": {"method": "r²SCAN+rVV10", "program": "dft", "energy_above_hull_meV_per_atom": 11, "magnetic_order": "antiferromagnetic"}, "notes_on_the_results": {"notes": ["The conductivity isn't settled, since in 1 of the first 2 pairs of displaced supercells the electrons settled with other magnetic moments than the crystal's at rest. The supercells have other k-points and another smearing than the ground state, which can change a metal's moments too.", "The remaining notes are on the crystal's structure and ground state.", "One compound that might be among its lowest competing phases, Ce₄Yb₁₁Se₂₂ (from the Materials Project, space group C2/m, with 37 atoms in its primitive cell), went uncalculated, so the energy above the hull may be too low.", "In its magnetic order, a distortion strains the crystal by up to 0.2% and shifts atoms by up to 0.02 Å, which is averaged out in the structure that is given.", "With an open 4f shell on Yb, the crystal may really have a gap: in our tests r²SCAN left none in NaYbS₂, to which HSE06 gave 2.2 eV.", "A further run with spin–orbit coupling ended with markedly other moments than the ground state's, which may or may not be the coupling's doing."]}, "run_times": {"this_calculation": ["Drawing of randomly displaced supercells: 1 s on 4 vCPUs (AMD EPYC).", "r²SCAN+rVV10 single point, 4 runs (spin-polarised): from 6.6 min (60 atoms, 12 k-points) to 22 min (100 atoms, 9 k-points) on 16 vCPUs (AMD EPYC), summing to 55 min.", "Together these used 15 vCPU-hours."]}}